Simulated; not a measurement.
{"series": "on several surfaces: first SiMe₂(OMe)₂ binds at X–H and loses OMe as MeOH; and in this step H₂O replaces the grafted group's OMe with OH, releasing MeOH", "what_changes": "the surface", "about": "These values are gathered from the members' own records, and the series may have further members that aren't given here. A pair of members is compared in the methods that have both. The methods disagree on it if two put it in opposite orders, each by more than any stated margin, and it's otherwise too close to tell if one is within that margin. Signs are counted likewise. A percentage is null where the mean size is within the margin. Agreement between methods doesn't show that they're right.", "quantities": [{"quantity": "the barrier from the lowest earlier minimum on the surface to the saddle, in eV", "methods_and_checks": ["Plane-wave PAW DFT on slabs in VASP 6.6.1, with no zero-point terms. A learned potential proposed the structures, r²SCAN+rVV10 converged them, and any other method is a single point on those. This sort of step missed our check against measurements. Against 4 measured apparent activation energies, of silanes with silica's OH and of water with Al–CH₃, with zero-point terms added, r²SCAN+rVV10 was off by 0.27 eV on average (31% of their mean size), and too low in 2. On the same structures the error was 0.26 eV (30%) in HSE06-D3(BJ), 0.28 eV (33%) in rev-vdW-DF2, 0.48 eV (56%) in RPBE. Of 5 differences over 0.3 eV between those cases, r²SCAN+rVV10 had the right sign in 3, and was off by 0.45 eV (55%) on average. One reference was measured in supercritical CO₂, and one is our slope through two measured rates. No barrier of a metal precursor, or on a nitride, was checked. As a rough test of energies, one molecule's ligand exchanges in r²SCAN+rVV10 released this share of a whole cycle's measured heat, which includes the film's condensation: 72% for Al₂O₃. These checks, and any counts of repeated searches, are from calculations in our DFT code, another code. On our DFT code's structures for 81 cases, VASP's barriers and energies differed from that code's by a mean 0.016 eV in r²SCAN+rVV10 (1.4% of their mean size), by 0.009 eV or less in HSE06-D3(BJ) and RPBE (under 1%), and by 0.031 eV in rev-vdW-DF2 (3%). In the 38 quickest of 64 cases that were repeated whole, r²SCAN+rVV10's values differed by a median 0.013 eV (1%). But three of those searches ended with another path or site, and had values up to fourfold, or 1.5 eV, apart. RPBE has no dispersion term, so can put a state that dispersion binds, as it does a large adsorbed molecule, far too high. The methods' agreement is therefore also counted without it. A value “on a cluster” is a hybrid's on the slab, corrected to the named method on a cluster that is cut from it, and so isn't independent of that hybrid's."], "members": [{"member": "amorphous SiO₂ with 4.1 OH per nm²", "note": "It lies at whichever site of one amorphous patch its own search chose, so a difference from another member can be that of their sites.", "r²SCAN+rVV10": 1.17, "CCSD(T) on a cluster": 1.34, "HSE06-D3(BJ)": 1.27, "rev-vdW-DF2": 1.18, "RPBE": 1.64, "ωB97M-V on a cluster": 1.29}, {"member": "α-cristobalite SiO₂(101) with 4.9 single silanols per nm²", "note": "Its own record lists a doubt.", "r²SCAN+rVV10": 1.26, "CCSD(T) on a cluster": 1.53, "HSE06-D3(BJ)": 1.43, "rev-vdW-DF2": 1.25, "RPBE": 1.62, "ωB97M-V on a cluster": 1.48}], "agreement": {"margin": 0.03, "all methods but CCSD(T) on a cluster and RPBE and ωB97M-V on a cluster": {"on_each_member's_sign": {"agree": 2, "disagree": 0}, "on_each_pair's_order": {"agree": 1, "disagree": 0}}, "all methods": {"on_each_member's_sign": {"agree": 2, "disagree": 0}, "on_each_pair's_order": {"agree": 0, "disagree": 0, "too_close_to_tell": 1}}, "HSE06-D3(BJ) against r²SCAN+rVV10": {"on_each_member's_sign": {"agree": 2, "disagree": 0}, "on_each_pair's_order": {"agree": 1, "disagree": 0}, "mean_difference": 0.135, "mean_absolute_difference_as_percent_of_the_mean_size": 11.1, "mean_absolute_difference_in_changes_between_members_as_percent_of_their_mean_size": 77.8}, "rev-vdW-DF2 against r²SCAN+rVV10": {"on_each_member's_sign": {"agree": 2, "disagree": 0}, "on_each_pair's_order": {"agree": 1, "disagree": 0}, "mean_difference": 0.0, "mean_absolute_difference_as_percent_of_the_mean_size": 0.8, "mean_absolute_difference_in_changes_between_members_as_percent_of_their_mean_size": 22.2}, "CCSD(T) on a cluster against r²SCAN+rVV10": {"on_each_member's_sign": {"agree": 2, "disagree": 0}, "on_each_pair's_order": {"agree": 1, "disagree": 0}, "mean_difference": 0.22, "mean_absolute_difference_as_percent_of_the_mean_size": 18.1, "mean_absolute_difference_in_changes_between_members_as_percent_of_their_mean_size": 111.1}, "RPBE against r²SCAN+rVV10": {"on_each_member's_sign": {"agree": 2, "disagree": 0}, "on_each_pair's_order": {"agree": 0, "disagree": 0, "too_close_to_tell": 1}, "mean_difference": 0.415, "mean_absolute_difference_as_percent_of_the_mean_size": 34.2, "mean_absolute_difference_in_changes_between_members_as_percent_of_their_mean_size": 122.2}, "ωB97M-V on a cluster against r²SCAN+rVV10": {"on_each_member's_sign": {"agree": 2, "disagree": 0}, "on_each_pair's_order": {"agree": 1, "disagree": 0}, "mean_difference": 0.17, "mean_absolute_difference_as_percent_of_the_mean_size": 14.0, "mean_absolute_difference_in_changes_between_members_as_percent_of_their_mean_size": 111.1}}}, {"quantity": "the largest rise on the whole way from the reactants to the products, any desorption included, in eV", "methods_and_checks": ["Plane-wave PAW DFT on slabs in VASP 6.6.1, with no zero-point terms. A learned potential proposed the structures, r²SCAN+rVV10 converged them, and any other method is a single point on those. This sort of step missed our check against measurements. Against 4 measured apparent activation energies, of silanes with silica's OH and of water with Al–CH₃, with zero-point terms added, r²SCAN+rVV10 was off by 0.27 eV on average (31% of their mean size), and too low in 2. On the same structures the error was 0.26 eV (30%) in HSE06-D3(BJ), 0.28 eV (33%) in rev-vdW-DF2, 0.48 eV (56%) in RPBE. Of 5 differences over 0.3 eV between those cases, r²SCAN+rVV10 had the right sign in 3, and was off by 0.45 eV (55%) on average. One reference was measured in supercritical CO₂, and one is our slope through two measured rates. No barrier of a metal precursor, or on a nitride, was checked. As a rough test of energies, one molecule's ligand exchanges in r²SCAN+rVV10 released this share of a whole cycle's measured heat, which includes the film's condensation: 72% for Al₂O₃. These checks, and any counts of repeated searches, are from calculations in our DFT code, another code. On our DFT code's structures for 81 cases, VASP's barriers and energies differed from that code's by a mean 0.016 eV in r²SCAN+rVV10 (1.4% of their mean size), by 0.009 eV or less in HSE06-D3(BJ) and RPBE (under 1%), and by 0.031 eV in rev-vdW-DF2 (3%). In the 38 quickest of 64 cases that were repeated whole, r²SCAN+rVV10's values differed by a median 0.013 eV (1%). But three of those searches ended with another path or site, and had values up to fourfold, or 1.5 eV, apart. RPBE has no dispersion term, so can put a state that dispersion binds, as it does a large adsorbed molecule, far too high. The methods' agreement is therefore also counted without it. A value “on a cluster” is a hybrid's on the slab, corrected to the named method on a cluster that is cut from it, and so isn't independent of that hybrid's."], "members": [{"member": "amorphous SiO₂ with 4.1 OH per nm²", "note": "It lies at whichever site of one amorphous patch its own search chose, so a difference from another member can be that of their sites.", "r²SCAN+rVV10": 1.17, "CCSD(T) on a cluster": 1.34, "HSE06-D3(BJ)": 1.27, "rev-vdW-DF2": 1.18, "RPBE": 1.64, "ωB97M-V on a cluster": 1.29}, {"member": "α-cristobalite SiO₂(101) with 4.9 single silanols per nm²", "note": "Its own record lists a doubt.", "r²SCAN+rVV10": 1.26, "CCSD(T) on a cluster": 1.53, "HSE06-D3(BJ)": 1.43, "rev-vdW-DF2": 1.25, "RPBE": 1.62, "ωB97M-V on a cluster": 1.48}], "agreement": {"margin": 0.03, "all methods but CCSD(T) on a cluster and RPBE and ωB97M-V on a cluster": {"on_each_member's_sign": {"agree": 2, "disagree": 0}, "on_each_pair's_order": {"agree": 1, "disagree": 0}}, "all methods": {"on_each_member's_sign": {"agree": 2, "disagree": 0}, "on_each_pair's_order": {"agree": 0, "disagree": 0, "too_close_to_tell": 1}}, "HSE06-D3(BJ) against r²SCAN+rVV10": {"on_each_member's_sign": {"agree": 2, "disagree": 0}, "on_each_pair's_order": {"agree": 1, "disagree": 0}, "mean_difference": 0.135, "mean_absolute_difference_as_percent_of_the_mean_size": 11.1, "mean_absolute_difference_in_changes_between_members_as_percent_of_their_mean_size": 77.8}, "rev-vdW-DF2 against r²SCAN+rVV10": {"on_each_member's_sign": {"agree": 2, "disagree": 0}, "on_each_pair's_order": {"agree": 1, "disagree": 0}, "mean_difference": 0.0, "mean_absolute_difference_as_percent_of_the_mean_size": 0.8, "mean_absolute_difference_in_changes_between_members_as_percent_of_their_mean_size": 22.2}, "CCSD(T) on a cluster against r²SCAN+rVV10": {"on_each_member's_sign": {"agree": 2, "disagree": 0}, "on_each_pair's_order": {"agree": 1, "disagree": 0}, "mean_difference": 0.22, "mean_absolute_difference_as_percent_of_the_mean_size": 18.1, "mean_absolute_difference_in_changes_between_members_as_percent_of_their_mean_size": 111.1}, "RPBE against r²SCAN+rVV10": {"on_each_member's_sign": {"agree": 2, "disagree": 0}, "on_each_pair's_order": {"agree": 0, "disagree": 0, "too_close_to_tell": 1}, "mean_difference": 0.415, "mean_absolute_difference_as_percent_of_the_mean_size": 34.2, "mean_absolute_difference_in_changes_between_members_as_percent_of_their_mean_size": 122.2}, "ωB97M-V on a cluster against r²SCAN+rVV10": {"on_each_member's_sign": {"agree": 2, "disagree": 0}, "on_each_pair's_order": {"agree": 1, "disagree": 0}, "mean_difference": 0.17, "mean_absolute_difference_as_percent_of_the_mean_size": 14.0, "mean_absolute_difference_in_changes_between_members_as_percent_of_their_mean_size": 111.1}}}, {"quantity": "the saddle's energy from the gas, in eV", "methods_and_checks": ["Plane-wave PAW DFT on slabs in VASP 6.6.1, with no zero-point terms. A learned potential proposed the structures, r²SCAN+rVV10 converged them, and any other method is a single point on those. This sort of step missed our check against measurements. Against 4 measured apparent activation energies, of silanes with silica's OH and of water with Al–CH₃, with zero-point terms added, r²SCAN+rVV10 was off by 0.27 eV on average (31% of their mean size), and too low in 2. On the same structures the error was 0.26 eV (30%) in HSE06-D3(BJ), 0.28 eV (33%) in rev-vdW-DF2, 0.48 eV (56%) in RPBE. Of 5 differences over 0.3 eV between those cases, r²SCAN+rVV10 had the right sign in 3, and was off by 0.45 eV (55%) on average. One reference was measured in supercritical CO₂, and one is our slope through two measured rates. No barrier of a metal precursor, or on a nitride, was checked. As a rough test of energies, one molecule's ligand exchanges in r²SCAN+rVV10 released this share of a whole cycle's measured heat, which includes the film's condensation: 72% for Al₂O₃. These checks, and any counts of repeated searches, are from calculations in our DFT code, another code. On our DFT code's structures for 81 cases, VASP's barriers and energies differed from that code's by a mean 0.016 eV in r²SCAN+rVV10 (1.4% of their mean size), by 0.009 eV or less in HSE06-D3(BJ) and RPBE (under 1%), and by 0.031 eV in rev-vdW-DF2 (3%). In the 38 quickest of 64 cases that were repeated whole, r²SCAN+rVV10's values differed by a median 0.013 eV (1%). But three of those searches ended with another path or site, and had values up to fourfold, or 1.5 eV, apart. RPBE has no dispersion term, so can put a state that dispersion binds, as it does a large adsorbed molecule, far too high. The methods' agreement is therefore also counted without it. A value “on a cluster” is a hybrid's on the slab, corrected to the named method on a cluster that is cut from it, and so isn't independent of that hybrid's."], "members": [{"member": "amorphous SiO₂ with 4.1 OH per nm²", "note": "It lies at whichever site of one amorphous patch its own search chose, so a difference from another member can be that of their sites.", "r²SCAN+rVV10": 0.69, "CCSD(T) on a cluster": 0.93, "HSE06-D3(BJ)": 0.85, "rev-vdW-DF2": 0.76, "RPBE": 1.49, "ωB97M-V on a cluster": 0.87}, {"member": "α-cristobalite SiO₂(101) with 4.9 single silanols per nm²", "note": "Its own record lists a doubt.", "r²SCAN+rVV10": 0.46, "CCSD(T) on a cluster": 0.76, "HSE06-D3(BJ)": 0.65, "rev-vdW-DF2": 0.51, "RPBE": 1.2, "ωB97M-V on a cluster": 0.7}], "agreement": {"margin": 0.03, "all methods but CCSD(T) on a cluster and RPBE and ωB97M-V on a cluster": {"on_each_member's_sign": {"agree": 2, "disagree": 0}, "on_each_pair's_order": {"agree": 1, "disagree": 0}}, "all methods": {"on_each_member's_sign": {"agree": 2, "disagree": 0}, "on_each_pair's_order": {"agree": 1, "disagree": 0}}, "HSE06-D3(BJ) against r²SCAN+rVV10": {"on_each_member's_sign": {"agree": 2, "disagree": 0}, "on_each_pair's_order": {"agree": 1, "disagree": 0}, "mean_difference": 0.175, "mean_absolute_difference_as_percent_of_the_mean_size": 30.4, "mean_absolute_difference_in_changes_between_members_as_percent_of_their_mean_size": 13.0}, "rev-vdW-DF2 against r²SCAN+rVV10": {"on_each_member's_sign": {"agree": 2, "disagree": 0}, "on_each_pair's_order": {"agree": 1, "disagree": 0}, "mean_difference": 0.06, "mean_absolute_difference_as_percent_of_the_mean_size": 10.4, "mean_absolute_difference_in_changes_between_members_as_percent_of_their_mean_size": 8.7}, "CCSD(T) on a cluster against r²SCAN+rVV10": {"on_each_member's_sign": {"agree": 2, "disagree": 0}, "on_each_pair's_order": {"agree": 1, "disagree": 0}, "mean_difference": 0.27, "mean_absolute_difference_as_percent_of_the_mean_size": 47.0, "mean_absolute_difference_in_changes_between_members_as_percent_of_their_mean_size": 26.1}, "RPBE against r²SCAN+rVV10": {"on_each_member's_sign": {"agree": 2, "disagree": 0}, "on_each_pair's_order": {"agree": 1, "disagree": 0}, "mean_difference": 0.77, "mean_absolute_difference_as_percent_of_the_mean_size": 133.9, "mean_absolute_difference_in_changes_between_members_as_percent_of_their_mean_size": 26.1}, "ωB97M-V on a cluster against r²SCAN+rVV10": {"on_each_member's_sign": {"agree": 2, "disagree": 0}, "on_each_pair's_order": {"agree": 1, "disagree": 0}, "mean_difference": 0.21, "mean_absolute_difference_as_percent_of_the_mean_size": 36.5, "mean_absolute_difference_in_changes_between_members_as_percent_of_their_mean_size": 26.1}}}, {"quantity": "the adsorption energy, in eV", "methods_and_checks": ["Plane-wave PAW DFT on slabs in VASP 6.6.1, with no zero-point terms. A learned potential proposed the structures, r²SCAN+rVV10 converged them, and any other method is a single point on those. This sort of step missed our check against measurements. Against 4 measured apparent activation energies, of silanes with silica's OH and of water with Al–CH₃, with zero-point terms added, r²SCAN+rVV10 was off by 0.27 eV on average (31% of their mean size), and too low in 2. On the same structures the error was 0.26 eV (30%) in HSE06-D3(BJ), 0.28 eV (33%) in rev-vdW-DF2, 0.48 eV (56%) in RPBE. Of 5 differences over 0.3 eV between those cases, r²SCAN+rVV10 had the right sign in 3, and was off by 0.45 eV (55%) on average. One reference was measured in supercritical CO₂, and one is our slope through two measured rates. No barrier of a metal precursor, or on a nitride, was checked. As a rough test of energies, one molecule's ligand exchanges in r²SCAN+rVV10 released this share of a whole cycle's measured heat, which includes the film's condensation: 72% for Al₂O₃. These checks, and any counts of repeated searches, are from calculations in our DFT code, another code. On our DFT code's structures for 81 cases, VASP's barriers and energies differed from that code's by a mean 0.016 eV in r²SCAN+rVV10 (1.4% of their mean size), by 0.009 eV or less in HSE06-D3(BJ) and RPBE (under 1%), and by 0.031 eV in rev-vdW-DF2 (3%). In the 38 quickest of 64 cases that were repeated whole, r²SCAN+rVV10's values differed by a median 0.013 eV (1%). But three of those searches ended with another path or site, and had values up to fourfold, or 1.5 eV, apart. RPBE has no dispersion term, so can put a state that dispersion binds, as it does a large adsorbed molecule, far too high. The methods' agreement is therefore also counted without it. A value “on a cluster” is a hybrid's on the slab, corrected to the named method on a cluster that is cut from it, and so isn't independent of that hybrid's."], "members": [{"member": "amorphous SiO₂ with 4.1 OH per nm²", "note": "It lies at whichever site of one amorphous patch its own search chose, so a difference from another member can be that of their sites.", "r²SCAN+rVV10": -0.47, "CCSD(T) on a cluster": -0.41, "HSE06-D3(BJ)": -0.42, "rev-vdW-DF2": -0.42, "RPBE": -0.15, "ωB97M-V on a cluster": -0.41}, {"member": "α-cristobalite SiO₂(101) with 4.9 single silanols per nm²", "note": "Its own record lists a doubt.", "r²SCAN+rVV10": -0.8, "CCSD(T) on a cluster": -0.77, "HSE06-D3(BJ)": -0.78, "rev-vdW-DF2": -0.73, "RPBE": -0.42, "ωB97M-V on a cluster": -0.78}], "agreement": {"margin": 0.03, "all methods but CCSD(T) on a cluster and RPBE and ωB97M-V on a cluster": {"on_each_member's_sign": {"agree": 2, "disagree": 0}, "on_each_pair's_order": {"agree": 1, "disagree": 0}}, "all methods": {"on_each_member's_sign": {"agree": 2, "disagree": 0}, "on_each_pair's_order": {"agree": 1, "disagree": 0}}, "HSE06-D3(BJ) against r²SCAN+rVV10": {"on_each_member's_sign": {"agree": 2, "disagree": 0}, "on_each_pair's_order": {"agree": 1, "disagree": 0}, "mean_difference": 0.035, "mean_absolute_difference_as_percent_of_the_mean_size": 5.5, "mean_absolute_difference_in_changes_between_members_as_percent_of_their_mean_size": 9.1}, "rev-vdW-DF2 against r²SCAN+rVV10": {"on_each_member's_sign": {"agree": 2, "disagree": 0}, "on_each_pair's_order": {"agree": 1, "disagree": 0}, "mean_difference": 0.06, "mean_absolute_difference_as_percent_of_the_mean_size": 9.4, "mean_absolute_difference_in_changes_between_members_as_percent_of_their_mean_size": 6.1}, "CCSD(T) on a cluster against r²SCAN+rVV10": {"on_each_member's_sign": {"agree": 2, "disagree": 0}, "on_each_pair's_order": {"agree": 1, "disagree": 0}, "mean_difference": 0.045, "mean_absolute_difference_as_percent_of_the_mean_size": 7.1, "mean_absolute_difference_in_changes_between_members_as_percent_of_their_mean_size": 9.1}, "RPBE against r²SCAN+rVV10": {"on_each_member's_sign": {"agree": 2, "disagree": 0}, "on_each_pair's_order": {"agree": 1, "disagree": 0}, "mean_difference": 0.35, "mean_absolute_difference_as_percent_of_the_mean_size": 55.1, "mean_absolute_difference_in_changes_between_members_as_percent_of_their_mean_size": 18.2}, "ωB97M-V on a cluster against r²SCAN+rVV10": {"on_each_member's_sign": {"agree": 2, "disagree": 0}, "on_each_pair's_order": {"agree": 1, "disagree": 0}, "mean_difference": 0.04, "mean_absolute_difference_as_percent_of_the_mean_size": 6.3, "mean_absolute_difference_in_changes_between_members_as_percent_of_their_mean_size": 12.1}}}, {"quantity": "the reaction energy, in eV", "methods_and_checks": ["Plane-wave PAW DFT on slabs in VASP 6.6.1, with no zero-point terms. A learned potential proposed the structures, r²SCAN+rVV10 converged them, and any other method is a single point on those. This sort of step missed our check against measurements. Against 4 measured apparent activation energies, of silanes with silica's OH and of water with Al–CH₃, with zero-point terms added, r²SCAN+rVV10 was off by 0.27 eV on average (31% of their mean size), and too low in 2. On the same structures the error was 0.26 eV (30%) in HSE06-D3(BJ), 0.28 eV (33%) in rev-vdW-DF2, 0.48 eV (56%) in RPBE. Of 5 differences over 0.3 eV between those cases, r²SCAN+rVV10 had the right sign in 3, and was off by 0.45 eV (55%) on average. One reference was measured in supercritical CO₂, and one is our slope through two measured rates. No barrier of a metal precursor, or on a nitride, was checked. As a rough test of energies, one molecule's ligand exchanges in r²SCAN+rVV10 released this share of a whole cycle's measured heat, which includes the film's condensation: 72% for Al₂O₃. These checks, and any counts of repeated searches, are from calculations in our DFT code, another code. On our DFT code's structures for 81 cases, VASP's barriers and energies differed from that code's by a mean 0.016 eV in r²SCAN+rVV10 (1.4% of their mean size), by 0.009 eV or less in HSE06-D3(BJ) and RPBE (under 1%), and by 0.031 eV in rev-vdW-DF2 (3%). In the 38 quickest of 64 cases that were repeated whole, r²SCAN+rVV10's values differed by a median 0.013 eV (1%). But three of those searches ended with another path or site, and had values up to fourfold, or 1.5 eV, apart. RPBE has no dispersion term, so can put a state that dispersion binds, as it does a large adsorbed molecule, far too high. The methods' agreement is therefore also counted without it. A value “on a cluster” is a hybrid's on the slab, corrected to the named method on a cluster that is cut from it, and so isn't independent of that hybrid's."], "members": [{"member": "amorphous SiO₂ with 4.1 OH per nm²", "note": "It lies at whichever site of one amorphous patch its own search chose, so a difference from another member can be that of their sites.", "r²SCAN+rVV10": 0.06, "HSE06-D3(BJ)": 0.05, "rev-vdW-DF2": 0.08, "RPBE": -0.07}, {"member": "α-cristobalite SiO₂(101) with 4.9 single silanols per nm²", "note": "Its own record lists a doubt.", "r²SCAN+rVV10": -0.02, "CCSD(T) on a cluster": 0.04, "HSE06-D3(BJ)": -0.03, "rev-vdW-DF2": 0.02, "RPBE": -0.1, "ωB97M-V on a cluster": 0.01}], "agreement": {"margin": 0.03, "all methods but RPBE and CCSD(T) on a cluster and ωB97M-V on a cluster": {"on_each_member's_sign": {"agree": 1, "disagree": 0, "too_close_to_tell": 1}, "on_each_pair's_order": {"agree": 1, "disagree": 0}}, "all methods": {"on_each_member's_sign": {"agree": 0, "disagree": 2}, "on_each_pair's_order": {"agree": 0, "disagree": 0, "too_close_to_tell": 1}}, "HSE06-D3(BJ) against r²SCAN+rVV10": {"on_each_member's_sign": {"agree": 1, "disagree": 0, "too_close_to_tell": 1}, "on_each_pair's_order": {"agree": 1, "disagree": 0}, "mean_difference": -0.01, "mean_absolute_difference_as_percent_of_the_mean_size": 25.0, "mean_absolute_difference_in_changes_between_members_as_percent_of_their_mean_size": 0.0}, "rev-vdW-DF2 against r²SCAN+rVV10": {"on_each_member's_sign": {"agree": 1, "disagree": 0, "too_close_to_tell": 1}, "on_each_pair's_order": {"agree": 1, "disagree": 0}, "mean_difference": 0.03, "mean_absolute_difference_as_percent_of_the_mean_size": 75.0, "mean_absolute_difference_in_changes_between_members_as_percent_of_their_mean_size": 25.0}, "RPBE against r²SCAN+rVV10": {"on_each_member's_sign": {"agree": 0, "disagree": 1, "too_close_to_tell": 1}, "on_each_pair's_order": {"agree": 0, "disagree": 0, "too_close_to_tell": 1}, "mean_difference": -0.105, "mean_absolute_difference_as_percent_of_the_mean_size": 262.5, "mean_absolute_difference_in_changes_between_members_as_percent_of_their_mean_size": 62.5}}}]}